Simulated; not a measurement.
{"formula": "Ac4AuI5", "space_group": "C2/m", "property": "Mössbauer parameters", "of": {"nucleus": "197Au"}, "method": {"name": "r²SCAN+rVV10", "program": "dft", "known_error": "Those of linear gold(I) were 11 to 38% too small, and those of square-planar gold(III) up to 1.9 mm/s off, most of all where the measured one is near zero."}, "notes": ["Spin–orbit coupling is left out, which can move the gradients at and beside Au and I. In our tests it moved some heavy elements' by next to nothing, and Bi's in Bi₂Se₃ by over half.", "Where the asymmetry is near 1, the signs and Vzz's axis say little.", "The line was fitted to shifts from −1.47 to +2.45 mm/s, so one outside that range may be further off."], "structure": {"cell": {"a": 20.472, "b": 4.472, "c": 9.542, "beta": 104.07}, "sites": [["Au", "2a", 0, 0, 0], ["Ac", "4i", 0.1562, 0, 0.0774], ["Ac", "4i", 0.496, 0, 0.7783], ["I", "2c", 0, 0, 0.5], ["I", "4i", 0.3297, 0, 0.1907], ["I", "4i", 0.3251, 0, 0.6471]], "relaxed_in": "r²SCAN+rVV10", "starting_structure": "a calculated one from the Alexandria database"}, "values": {"sites": {"Au": {"isomer_shift_mm_per_s": null, "quadrupole_splitting_mm_per_s": 2.38, "Vzz_1e21_V_per_m2": 20.1, "asymmetry": 0.86, "Vzz_axis": "along b"}}}, "ground_state": {"method": "r²SCAN+rVV10", "program": "dft", "energy_above_hull_meV_per_atom": 24, "magnetic_order": "none"}, "notes_on_the_results": {"notes": ["The parameters are for atoms at rest. Velocities are for the γ ray of 77.3 keV. The splitting has the sign of eQVzz, for the ground level's tabulated quadrupole moment Q of +547 mb (Stone, IAEA, INDC(NDS)-0833, 2021).", "At Au the isomer shift comes out as +8.15 mm/s.", "By Löwdin's projections in the DFT code, Au's d orbitals hold 9.38 electrons, and dxy + dx²−y² − (dxz + dyz)/2 − dz² is −0.01, with z along the axis of Vzz. These counts move charge from anions to cations, so they compare only between sites with like neighbours, and to about 0.03 electron. A positive imbalance makes Vzz more positive, but uneven p orbitals, which aren't counted, often outweigh it.", "The isomer shift is against a source in Pt, from the density at the nucleus by a straight line that is fitted to the measured shifts of 12 sites. It misses those by nearly a fifth of their range, so the shift isn't given as a value."]}, "run_times": {"this_property": ["r²SCAN+rVV10 single point with electric field gradients (10 atoms, 972 k-points): 53 s on 16 vCPUs (Intel Xeon).", "r²SCAN+rVV10 single point with electric field gradients on a coarser k-mesh as a check (10 atoms, 525 k-points): 65 s on 16 vCPUs (Intel Xeon).", "r²SCAN+rVV10 single point (10 atoms, 240 k-points): 52 s on 16 vCPUs (Intel Xeon).", "Together these used 45 vCPU-minutes."]}}